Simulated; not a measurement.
{"formula": "Cu2ZnSiSe2S2", "space_group": "C2", "property": "effective masses", "method": {"name": "r²SCAN without spin–orbit coupling or phonons, as the bare bands' conductivity masses, averaged over each edge's carriers at 300 K", "program": "The DFT code and BoltzTraP2 26.3.1", "known_error": "In our tests against HSE06 with spin–orbit coupling, r²SCAN's mean masses were 8% off for the electrons of 12 semiconductors and 13% off for the holes of nine, which were mostly too light."}, "notes": ["A carrier's mass is the harmonic mean over directions.", "The distance to the next band is the least at one k-point, among the states within 0.1 eV of the edge.", "The remaining notes are on the crystal's structure and ground state.", "r²SCAN puts Cu's and Ag's filled d levels too high, so such a compound's gap is typically 0.6 to 1.1 eV too narrow, and can close."], "values": {"electron_mass_mₑ": 0.2, "electron_masses_by_direction_mₑ": {"along b": 0.19, "at 6° from c": 0.19, "at 6° from the normal to the bc plane": 0.23}, "electron_density_of_states_mass_mₑ": 0.19, "effective_density_of_conduction_states_at_300_K_per_cm3": 2.1e+18, "conduction_bottom_at": "Γ", "distance_to_the_next_conduction_band_eV": 0.73, "hole_mass_mₑ": 0.94, "hole_masses_by_direction_mₑ": {"at 4° from the normal to the bc plane": 0.88, "at 4° from c": 0.95, "along b": 0.99}, "hole_density_of_states_mass_mₑ": 1.7, "effective_density_of_valence_states_at_300_K_per_cm3": 5.5e+19, "valence_top_at": "Γ", "distance_to_the_next_valence_band_eV": 0.0}, "structure": {"cell": {"a": 12.006, "b": 5.363, "c": 5.373, "beta": 116.04}, "sites": [["Cu", "4c", 0.2502, 0, 0.2811], ["Zn", "2a", 0, 0.4911, 0], ["Si", "2b", 0, 0.0148, 0.5], ["Se", "4c", 0.1277, 0.7682, 0.8631], ["S", "4c", 0.1204, 0.2381, 0.3859]], "relaxed_in": "r²SCAN", "starting_structure": "a calculated one from the Open Quantum Materials Database"}, "ground_state": {"method": "r²SCAN", "program": "dft", "energy_above_hull_meV_per_atom": 10, "magnetic_order": "none"}, "notes_on_the_results": {"notes": ["Two bands meet at the valence top."]}, "run_times": {"this_property": ["r²SCAN single point with band energies, 5 runs (8 atoms, 60 k-points): from 10 s (bands at 94 k-points) to 63 s (bands at 320 k-points) on 4 vCPUs, summing to 3.0 min.", "BoltzTraP2, band interpolation and Boltzmann transport (8 atoms, 4 bands, 623 irreducible k-points): 7 s on 4 vCPUs (AMD EPYC).", "Together these used 12 vCPU-minutes."]}}